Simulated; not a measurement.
{"formula": "Nb2RuPdSn2", "space_group": "I-42d", "property": "Mössbauer parameters", "of": {"nucleus": "119Sn"}, "method": {"name": "r²SCAN", "program": "dft", "known_error": "In our tests its isomer shifts missed 27 measured ones by 0.12 mm/s on average, and its splittings were typically a quarter off, and too large for tin(II)."}, "notes": ["The parameters are for atoms at rest. Velocities are for the γ ray of 23.87 keV. The splitting has the sign of eQVzz, for the excited level's tabulated quadrupole moment Q of −132 mb (Stone, IAEA, INDC(NDS)-0833, 2021).", "The isomer shift is against CaSnO₃ or SnO₂, from the density at the nucleus by a straight line that is fitted to the measured shifts of 27 sites. How well it ranks similar crystals hasn't been tested.", "Spin–orbit coupling is left out, which can move the gradients at and beside Sn. In our tests it moved some heavy elements' by next to nothing, and Bi's in Bi₂Se₃ by over half.", "The remaining notes are on the crystal's structure and ground state.", "In an intermetallic compound, boride, carbide or silicide of a transition metal, the gap in r²SCAN can be too wide as well as too narrow."], "structure": {"cell": {"a": 6.203, "c": 12.373}, "sites": [["Nb", "8d", 0.2377, 0.25, 0.125], ["Ru", "4a", 0, 0, 0], ["Pd", "4b", 0, 0, 0.5], ["Sn", "8d", 0.7477, 0.25, 0.125]], "relaxed_in": "r²SCAN", "starting_structure": "a calculated one from the Open Quantum Materials Database"}, "values": {"sites": {"Sn": {"isomer_shift_mm_per_s": 1.49, "quadrupole_splitting_mm_per_s": 0.27, "Vzz_1e21_V_per_m2": -2.92, "asymmetry": 0.8, "Vzz_axis": "at 89° to its shortest bond (to Pd)"}}}, "ground_state": {"method": "r²SCAN", "program": "dft", "energy_above_hull_meV_per_atom": 2, "magnetic_order": "none"}, "notes_on_the_results": {"notes": ["By Löwdin's projections, Sn's valence shell holds 1.31 s and 2.99 p electrons, of which the p orbital along the axis of Vzz holds 0.99 electrons, and the two across it 1.00 each on average. These counts move charge from anions to cations, so they compare only between sites with like neighbours, and to about 0.03 electron. In our tests an imbalance of under 0.2 electron followed the gradient poorly. In a few test crystals an s electron was worth about +3.6 mm/s of shift, and a p electron −0.4."]}, "run_times": {"this_property": ["r²SCAN single point with electric field gradients (12 atoms, 144 k-points): 22 s on 4 vCPUs (AMD EPYC).", "r²SCAN single point (12 atoms, 144 k-points): 26 s on 4 vCPUs (AMD EPYC).", "Together these used 3.2 vCPU-minutes."]}}